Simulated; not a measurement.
{"series": "Hf on the Si site of amorphous SiO₂ in a stack of Hf₀.₅Zr₀.₅O₂/SiO₂ on Si(001), by its depth at interface 2, the first interface of SiO₂ with Hf₀.₅Zr₀.₅O₂", "what_changes": "its depth, and with it the local bonds and strain, and the potential of any built-in field, which in a glass is an accident of this small cell", "about": "These values are gathered from the members' own records, and the series may have further members that aren't given here. A pair of members is compared in the methods that have both. The methods disagree on it if two put it in opposite orders, each by more than any stated margin, and it's otherwise too close to tell if one is within that margin. Signs are counted likewise. A percentage is null where the mean size is within the margin. Agreement between methods doesn't show that they're right.", "quantities": [{"quantity": "the formation energy of charge 0, in eV, with atoms exchanged with their elements", "methods_and_checks": ["Plane-wave PAW DFT, with waves that fade out about a cutoff of 510 eV and end at 561, the one k-point (¼, ¼, ¼) and 0.01 eV of Gaussian smearing. The meta-GGA r²SCAN and the screened hybrid HSE06 each relaxed all the atoms, at a fixed lattice. Each cell is a periodic stack of 200 to 350 atoms or so, and a charge's images are corrected for in a model of layered dielectrics. Each charge has the lowest form that a search found near that site with the charge kept at the defect. Where a level lies outside the stack's gap, one of its charges is only metastable, and may lie several eV over a form that gives its carrier to the bands. A layer's band edges are calculated apart, in the same functional on a k-mesh, and lined up by the potential at its inner atoms. They are the bulk material's, and lack a thin layer's confinement, though a monolayer's are those of the lone sheet. A crystal's have r²SCAN's shift from spin–orbit coupling, which nothing else has, and a glass's lie in the tails of its bands. Against 10 measured levels of dangling bonds at Si and SiC under SiO₂, HSE06 was 0.58 eV off on average (28% of the gap). That failed our check, as it did no better between like cases than predicting no change. On Si its +1/0 levels were on average 0.31 eV too low (28%), and its 0/−1 levels 0.13 eV too high (12%). On SiC those of a C adatom over a second-layer C, which may not be the measured centre, were 2.01 eV too high (62%). Against 46 measured levels of main-group defects in bulk crystals, placed in the middle of such stacks' channels, HSE06 gave a value for 43, and was 0.13 eV off on average (7% of the gap). That missed our marks, but beat predicting no change between like cases. Against 24 measured levels of transition metals placed likewise, HSE06 was 0.18 eV off on average (13% of the gap). That passed our check. Against 9 measured levels in insulators, which are less surely assigned, HSE06 gave a value for 7, and was 0.54 eV off on average (8% of the insulator's calculated gap), mostly too low. That missed our marks, but beat predicting no change between like cases. Against 36 measured valence offsets at insulators, HSE06 was 0.73 eV off on average (36% of their size), mostly too low. That missed our marks, but beat predicting no change between like cases. HSE06's isotropic hyperfine couplings were a median of 22% from 9 measured ones. That missed our marks, but beat predicting no change between like cases."], "members": [{"member": "2.5 Å into the amorphous SiO₂ from interface 2, the first interface of SiO₂ with Hf₀.₅Zr₀.₅O₂ (at Si254, which was bonded to four O)", "note": "In a cell of twice the area, charge 0 relaxed to other bonds, which is part of its change there.", "HSE06": -0.82, "HISS": -0.77, "r²SCAN": -0.91}, {"member": "1.5 Å into the amorphous SiO₂ from interface 2, the first interface of SiO₂ with Hf₀.₅Zr₀.₅O₂ (at Si282, which was bonded to four O)", "HSE06": -0.97, "HISS": -0.93, "r²SCAN": -1.12}, {"member": "0.8 Å into the amorphous SiO₂ from interface 2, the first interface of SiO₂ with Hf₀.₅Zr₀.₅O₂ (at Si269, which was bonded to four O)", "note": "A cell of twice the area moves HSE06's energy of charge 0 by +0.45 eV, so the values aren't converged to better than that.", "HSE06": -2.26, "HISS": -2.31, "r²SCAN": -2.44}, {"member": "0.1 Å into the amorphous Hf₀.₅Zr₀.₅O₂ from interface 2, the first interface of SiO₂ with Hf₀.₅Zr₀.₅O₂ (at Si135, which was bonded to four O)", "note": "In HSE06's charge 0 and −1 the atoms that have moved or rebonded reach nearly or right across the cell, so that form may need its own periodic images. ", "HSE06": -1.91, "HISS": -1.86, "r²SCAN": -2.14}], "agreement": {"margin": 0.05, "all methods": {"on_each_member's_sign": {"agree": 4, "disagree": 0}, "on_each_pair's_order": {"agree": 6, "disagree": 0}}, "HISS against HSE06": {"on_each_member's_sign": {"agree": 4, "disagree": 0}, "on_each_pair's_order": {"agree": 6, "disagree": 0}, "mean_difference": 0.0225, "mean_absolute_difference_as_percent_of_the_mean_size": 3.2, "mean_absolute_difference_in_changes_between_members_as_percent_of_their_mean_size": 5.9}, "r²SCAN against HSE06": {"on_each_member's_sign": {"agree": 4, "disagree": 0}, "on_each_pair's_order": {"agree": 6, "disagree": 0}, "mean_difference": -0.163, "mean_absolute_difference_as_percent_of_the_mean_size": 10.9, "mean_absolute_difference_in_changes_between_members_as_percent_of_their_mean_size": 8.6}}}]}